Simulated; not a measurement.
{"formula": "Ba4InNb3O12", "space_group": "Im-3m", "property": "relaxed structure and formation energy", "method": {"name": "r²SCAN", "program": "dft", "known_error": "On oxides and halides in our tests, it missed measured formation enthalpies by 0.07 eV per atom and volumes by 1% on average. Its competing phases and elements may have used any of our builds. Put on one zero, their energies agreed within 0.13 meV per atom in nine of ten, but about one magnetic run in fifty ended in another state."}, "notes": ["A learned potential took the relaxation's first steps, and DFT finished it. No distortion of lower symmetry was looked for, except any that an order of spins or orbitals brings, so the crystal may be unstable against one.", "The hull is built from a list of measured and predicted phases of these elements, in the same method. Most of those were relaxed by a learned potential and then loosely by DFT, which in a few left the potential's cell as it was.", "In our tests the cohesive energies of 22 transition metals missed by 0.4 eV per atom on average, and a compound carries its elements' errors in proportion.", "The states at the Fermi level are averaged over about 0.1 eV.", "A label such as O1 counts that element's sites, in the structure's order.", "The formation energy is relative to bcc Ba, tetragonal In, bcc Nb and O₂ molecules.", "Our list of phases has no other structure of this formula, so none was compared.", "Without a U, r²SCAN can turn an insulating oxide or halide with moments into a metal.", "r²SCAN can give a metal moments that are too large, or that the real one lacks, and can choose the wrong order."], "caution": "Some of these results are doubtful; see the notes after them.", "values": {"formation_energy_eV_per_atom": -2.986, "energy_above_hull_meV_per_atom": 67, "cohesive_energy_eV_per_atom": 6.18, "band_gap_eV": 0.0, "states_at_fermi_level_per_eV_per_atom": 0.26, "unenhanced_sommerfeld_coefficient_mJ_per_K2_per_mol_of_atoms": 0.62, "density_g_per_cm3": 6.67, "volume_Å3_per_atom": 14.12, "magnetic_order": "ferromagnetic", "kind_of_order_is_decided_in_this_method": true, "net_moment_μB_per_formula_unit": 2.0, "dimensions_of_bonding": 3, "is_polar": false, "nearest_neighbours_Å": {"Nb–O": 1.99, "In–O": 2.15, "Ba–O": 2.92}, "neighbours": {"Ba": "12 O at 2.92 Å [BaO₁₂ cuboctahedron]", "In": "6 O at 2.15 Å [InO₆ octahedron]", "Nb": "6 O (2 at 1.99 and 4 at 2.07 Å) [NbO₆ octahedron]", "O1": "2 Nb at 2.07 Å (180° apart) and 4 Ba at 2.92 Å", "O2": "1 Nb at 1.99 Å, 1 In at 2.15 Å (Nb–O–In 180°) and 4 Ba at 2.92 Å"}, "shortest_distances_of_other_pairs_Å": {"Ba–In": 3.58, "Ba–Nb": 3.58}, "lowest_mixture_of_other_formulas": [{"formula": "Ba5Nb4O15", "space_group": "P-3m1", "share_of_atoms": 0.8, "formation_energy_eV_per_atom": -3.21, "structure_is_from": "the Materials Project"}, {"formula": "Ba2InNbO6", "space_group": "Fm-3m", "share_of_atoms": 0.167, "formation_energy_eV_per_atom": -2.905, "structure_is_from": "the Materials Project"}, {"formula": "In", "share_of_atoms": 0.033}], "energy_above_that_mixture_meV_per_atom": 67}, "structure": {"cell": {"a": 8.266}, "sites": [["Ba", "8c", 0.25, 0.25, 0.25], ["In", "2a", 0, 0, 0], ["Nb", "6b", 0, 0.5, 0.5], ["O", "12d", 0.25, 0, 0.5], ["O", "12e", 0.2597, 0, 0]], "relaxed_in": "r²SCAN", "before_relaxation": {"source": "a calculated one from the Alexandria database", "space_group": "Im-3m", "cell": {"a": 8.372}, "sites": [["Ba", "8c", 0.25, 0.25, 0.25], ["In", "2a", 0, 0, 0], ["Nb", "6b", 0, 0.5, 0.5], ["O", "12d", 0.25, 0, 0.5], ["O", "12e", 0.2591, 0, 0]]}}, "notes_on_the_results": {"notes": ["Through its 12 O, Ba shares faces with 6 Ba, 2 In and 6 Nb, and corners with 12 Ba. Through its 6 O, In shares faces with 8 Ba, and corners with 6 Nb. Through its 6 O, Nb shares faces with 8 Ba, and corners with 2 In and 4 Nb (Nb–O–Nb 180°).", "The Nb ions lie on a symmetry axis and, by a rough count from the net moment, may have their d level partly filled, and no run started from a Jahn–Teller distortion that alternates from ion to ion. So r²SCAN could have missed a gap that needs such a distortion, or an order of the orbitals or charges.", "Its Fermi level lies about 0.6 eV above a gap of about 2.9 eV, with 2 electrons between them for every 20 atoms."]}, "run_times": {"relaxation_and_ground_state": ["The learned potential PET-MAD, first guess at the structure, which DFT may not use (20 atoms): 10 s on 4 vCPUs (AMD EPYC).", "r²SCAN single point, 5 runs: from 9 s (20 atoms, 4×4×4 k-mesh, light settings) to 31 s (40 atoms, 32 k-points, spin-polarised, light settings) on 4 vCPUs (AMD EPYC), summing to 91 s.", "r²SCAN single point, 5 runs (spin-polarised): from 11 s (20 atoms, 7×7×7 k-mesh) to 49 s (40 atoms, 256 k-points) on 16 vCPUs (AMD EPYC), summing to 1.8 min.", "r²SCAN relaxation, 5 runs (spin-polarised): from 15 s (20 atoms, 6×6×6 k-mesh, 5 steps) to 2.1 min (40 atoms, 96 k-points, 9 steps) on 16 vCPUs (AMD EPYC), summing to 6.3 min.", "r²SCAN single point with band energies, 2 runs (20 atoms, 8×8×8 k-mesh, spin-polarised): 19 s (bands at 47 k-points) and 20 s (bands at 20 k-points) on 16 vCPUs (AMD EPYC).", "Together these used 2.4 vCPU-hours."]}}